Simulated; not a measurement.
{"formula": "BaFeZnGa2", "space_group": "P4/mmm", "property": "altermagnetism and spin splitting", "method": {"name": "r²SCAN", "program": "dft", "known_error": "Its classing of a given order agreed with a second analysis for all 137 antiferromagnets in our tests, so it is as sure as the calculated order and structure."}, "notes": ["The remaining notes are on the crystal's structure and ground state.", "r²SCAN puts the magnetic metals Cr, Fe and Co too low in energy beside many of their compounds, so one that has been made can seem unstable, most of all where that element is among its competing phases.", "r²SCAN can give a metal moments that are too large, or that the real one lacks, and can choose the wrong order."], "values": {"is_altermagnet": false, "largest_spin_moment_within_a_sphere_μB": 2.06}, "structure": {"cell": {"a": 4.713, "c": 4.872}, "sites": [["Ba", "1a", 0, 0, 0], ["Fe", "1d", 0.5, 0.5, 0.5], ["Zn", "1c", 0.5, 0.5, 0], ["Ga", "2e", 0, 0.5, 0.5]], "relaxed_in": "r²SCAN", "starting_structure": "a calculated one from the Alexandria database"}, "ground_state": {"method": "r²SCAN", "program": "dft", "energy_above_hull_meV_per_atom": 132, "magnetic_order": "antiferromagnetic"}, "notes_on_the_results": {"notes": ["In the calculated order, spins are opposed in all of the Fe–Fe pairs at 4.71 Å and in all at 4.87 Å. The real crystal's pattern can be another.", "It isn't an altermagnet, since a translation takes one spin's atoms to the other's, which makes the two spins' bands the same at every k-point. None of the orders that were searched is one."]}}